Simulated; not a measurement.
{"formula": "In2(CN2)3", "space_group": "R-3c", "property": "point defect", "of": {"defect": "Al on In's site"}, "method": {"name": "r²SCAN supercell at one k-point, searched from several starting structures in PBEsol, relaxed in VASP, given its energies by single points in our DFT code, corrected for its size, and set against HSE06's band edges", "program": "VASP 6.6.1 for the supercells' structures, with our DFT code for their energies, our DFT code for the band edges and the permittivity, and pydefect 0.10.1 for the correction", "known_error": "This sort of defect wasn't checked systematically, but donors' levels deeper than 0.1 eV were 0.4 eV from measured ones on average, and anion vacancies' 0.6 eV; formation energies were 0.5 eV off for Schottky and Frenkel pairs, nearly all in halides, and a like calculation of neutral oxygen vacancies was 0.8 eV off. All those tests but the oxygen vacancies' had VASP's energies for the supercells, and not our DFT code's. The cells weren't relaxed again in our DFT code, which would usually change the energies only slightly."}, "notes": ["Charges from +2 to −2 were calculated, in a supercell of 66 atoms whose images lie 10.3 Å apart. There, at one mean-value k-point, away from Γ, VASP relaxed twelve defect structures with PBEsol, and then, with r²SCAN, the best at each charge that the defect held. A relaxation stops, often at its first step in the second functional, once it is predicted to gain under 4 meV more in the first or 8 meV in the second, and that gain is counted. One that runs out of steps may have up to 50 meV left. The size correction (after Kumagai and Oba) uses a static permittivity of 6.3 to 14.2 by axis.", "An electron that might trap itself beside it wasn't sought. Only the nearest neighbours are listed, so longer bonds may be left out. HSE06 often makes so wide a gap too narrow, by a few tenths of an eV or, in the widest, by over 2 eV, so levels may lie further from one edge or both than is given, and one just inside the true gap may be missed. The edges' error also passes into the formation energies of charged states, and of those with a shallow or localised carrier.", "The remaining notes are on the crystal's structure and ground state.", "The gap in r²SCAN is typically 20 to 30% too narrow, by our tests."], "caution": "Some of these results are doubtful; see the notes after them.", "structure": {"cell": {"a": 6.094, "c": 28.914}, "sites": [["In", "12c", 0, 0, 0.1638], ["C", "18e", 0.303, 0, 0.25], ["N", "36f", 0.0047, 0.3987, 0.9574]], "relaxed_in": "r²SCAN", "starting_structure": "a calculated one from the Alexandria database"}, "values": {"host_band_gap_eV": 3.37, "stable_charges": [0], "transition_levels": [], "formation_energy_with_fermi_level_at_valence_band_top_eV": {"0": 0.69}, "formation_energy_with_fermi_level_in_mid_gap_eV": 0.69, "growth_for_these_energies": {"chemical_potentials_from_elements_at_0_K_eV": {"Al": -3.24, "In": -0.18}, "in_equilibrium_with": ["elemental C", "solid InN from the Materials Project", "solid AlN from the Materials Project"]}}, "ground_state": {"method": "r²SCAN", "program": "our DFT code", "energy_above_hull_meV_per_atom": 0, "magnetic_order": "none"}, "notes_on_the_results": {"notes": ["Aligned by the mean electrostatic potential, HSE06's valence-band top lies 0.48 eV below r²SCAN's, and its conduction-band bottom 0.25 eV above r²SCAN's, whose gap is 2.64 eV with the supercell's settings. Unless it is said below, a deep level stays put while those edges move, so its depth changes by that edge's shift.", "The formation energies and levels are from single points in our DFT code with r²SCAN, at the same k-point, on the structures that VASP relaxed: the perfect cell's and the defect's at a charge of 0, and also as the trapped hole distorts it. The elements' energies are our DFT code's too, as the chemical potentials are. The structures, the spins, the orbitals that decide which states count and the relaxation that follows a capture are VASP's. So are r²SCAN's own gap and band edges above, and the energy by which the perfect crystal traps a carrier, which therefore compares only roughly with the energies here.", "At a charge of 0, it has 6 N at 2.01 to 2.07 Å, where In had 6 N at 2.21 to 2.27 Å. At a charge of +1 the defect has the localised hole. 33% of its orbital is on one N, with 39% in all on two more N nearby. The first N's bond to C, of 1.23 Å, hardly changes, its bond to Al, of 2.01 Å, lengthens by 0.04 Å, and its bond to In, of 2.31 Å, lengthens by 0.19 Å.", "By these energies the crystal can't form from N₂ at 1000 K and 1 bar (−1.03 eV for N), so the growth that needs the least of that gas is taken, whether or not it is the best.", "The following capture's numbers are only for information, and aren't settled, since the energy of one of its two charges isn't. At a charge of +1 the defect can capture an electron from the conduction-band bottom, which frees 2.95 eV. The atoms then move, by 2.5 amu^½ Å in mass-weighted distance, and give 0.62 eV to phonons, so the emission peaks at 2.33 eV. Of that relaxation, 0.25 eV is the correction for the cell's size, mostly for the ions' polarisation beyond it. The motion and its forces are only those within the cell. By the forces that set off that motion, the phonons' mean energy is 61 meV, and so the Huang–Rhys factor is 10. That makes the band 0.46 eV wide at half its height in the cold, and 0.50 eV at 300 K. The two states' parabolas cross 2.2 eV up, which is the classical barrier to capture without light. Any error in HSE06's gap passes into these energies.", "A hole traps itself beside it by 0.41 eV, and in the perfect crystal by 0.27 eV, both by VASP, so the defect hardly binds it, and the energy and levels at a charge of +1 aren't counted.", "These numbers aren't settled, and are only for information. With the Fermi level at the valence-band top, the formation energy came out at 0.28 eV at a charge of +1. A localised carrier's energy is from an orbital of the distorted cell without it, and moves with its band edge from r²SCAN to HSE06. Counted from the valence-band top, the runs put the level (+1/0) at 0.41 eV."]}, "run_times": {"this_property": ["Our DFT code, r²SCAN single point (22 atoms, 32 k-points): 6 s on 4 vCPUs (Intel Xeon Platinum 8375C).", "Our DFT code, HSE06 single point with band energies (22 atoms, 32 k-points, bands at 1 k-point): 28 s on 16 vCPUs (AMD EPYC).", "Our DFT code, r²SCAN single point with band energies (22 atoms, 64 k-points, bands at 4 k-points): 2 s on one H100 GPU.", "Our DFT code, r²SCAN DFPT Γ-point phonons, permittivity and Born charges with their ground state (22 atoms, 49 k-points, further k-points of its own for the field's response): 2.1 min on 4 vCPUs (AMD EPYC).", "pydefect, finite-size charge corrections, 15 runs: 2 to 6 s each on 4 vCPUs, summing to 46 s.", "Our DFT code, r²SCAN single point, 3 runs (66 atoms, 1 k-point): 18 to 44 s each on 4 vCPUs (Intel Xeon), summing to 98 s.", "Our DFT code, r²SCAN single point with band energies (22 atoms, 64 k-points, bands at 13 k-points): 15 s on 4 vCPUs (Intel Xeon).", "Its runs, timed or not, include those on the perfect crystal, and any on an element, but not those behind its hull of competing phases."]}}